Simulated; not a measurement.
{"formula": "NH4Cl", "space_group": "P-43m", "property": "the elastic constants, and the bulk, shear and Young's moduli", "method": {"name": "small strains, starting from the crystal as relaxed in r²SCAN+D3", "program": "our DFT code", "run_in": "r²SCAN+D3", "as_run": ["Our DFT code strained the relaxed crystal, in r²SCAN+D3."], "in_general": "The cell is strained slightly along each independent direction, its atoms are relaxed, and the elastic constants are read from the stresses, in the ground state's own method and magnetic order. The moduli are Hill's means for a dense polycrystal at 0 K. They say how a perfect crystal gives at first, and nothing of when it yields or breaks. Our DFT code, VASP or ABINIT gives the forces and stresses, and our own scripts fit the constants to them. Outside our DFT code they also relax the atoms, and they correct VASP's stress for its cutoff.", "caveats": ["The moduli of chains, molecules or separate atoms can depend strongly on how dispersion forces are treated. In our tests on seven such crystals, rVV10 multiplied r²SCAN's bulk modulus by 1.0 to 2.1, most in a noble gas and least in those with hydrogen bonds.", "At room temperature it is cubic, with its NH₄ ions in two orientations at random. This is the cubic form that it takes when cold, in which they all have the same."]}, "notes": ["Our DFT code strained the relaxed crystal, in r²SCAN+D3.", "The moduli of chains, molecules or separate atoms can depend strongly on how dispersion forces are treated. In our tests on seven such crystals, rVV10 multiplied r²SCAN's bulk modulus by 1.0 to 2.1, most in a noble gas and least in those with hydrogen bonds."], "structure": {"cell": {"a": 3.803}, "sites": [["N", "1a", 0, 0, 0], ["H", "4e", 0.1566, 0.1566, 0.1566], ["Cl", "1b", 0.5, 0.5, 0.5]], "relaxed_in": "r²SCAN+D3", "starting_structure": "a calculated one from the Materials Project"}, "values": {"bulk_modulus_in_GPa": 28, "shear_modulus_in_GPa": 15, "Young's_modulus_in_GPa": 39}, "notes_on_the_results": {"notes": ["Elastic constants in GPa (atoms relaxed under strains of about 1%): C₁₁ = 49.5, C₁₂ = 17.7, C₄₄ = 15.2.", "A polycrystal, by Hill's mean: bulk modulus 28.3 GPa, shear modulus 15.5 GPa, Young's modulus 39.3 GPa, Poisson's ratio 0.27."]}, "run_times": {"this_calculation": ["Our DFT code, r²SCAN+D3 relaxation in a fixed cell for the elastic constants, 2 runs (6 atoms, 500 k-points, 5 steps): 8 to 11 s each on 4 vCPUs."]}}